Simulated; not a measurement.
{"reaction": "[Au(NH₃)₃(H₂O)]³⁺ + NH₃ ⇌ [Au(NH₃)₄]³⁺ + H₂O", "what": "Binding of NH₃, to give Au(III) with 4 × ammonia, at a net charge of +3", "ligand": {"name": "ammonia", "as_a_neutral_molecule": "NH₃", "SMILES_without_its_movable_protons,_and_with_its_donors_numbered": "[NH3:1]"}, "about": "An equilibrium in water at 25 °C and infinite dilution, of the sort that decides what wet etches, cleans and polishes dissolve and keep in solution. A complex here has one central atom, and is given in its lowest form found, with whatever number of bound waters that has. Ions and ligands are crossed to fill series, so many of these species would really precipitate, polymerise or react further, or form too slowly to be seen, and none of that is considered.", "series": ["Binding of NH₃, to give M(III) with 4 × ammonia, at a net charge of +3", "Binding of L, with a charge of 0, to give Au(III) with 4 × L, at a net charge of +3", "Binding of NH₃, to give Au(III) with n × ammonia, at a net charge of +3"], "method": {"solvent": "There are two models of the water, both inside a continuum. The fuller one gives each solute 12 explicit outer waters, beyond any that are bound to its centre. The other has no outer waters. The continuum has no hydrogen bonds, and hydrates small or highly charged ions too weakly, so without outer waters a reaction that neutralises charge is often too favourable by many powers of ten.", "structures": "The learned potential OrbMol-v2, with a cheap continuum and corrections from DFT, searched the number of bound waters, the donors, the protons' places, the shape and the conformation. The lowest forms were then relaxed in B3LYP-D4 by PySCF, in C-PCM water with SMD's radii, with def2-SVP on H to F, def2-TZVP on heavier atoms (less the main groups' f functions), and diffuse functions on N, chalcogens and halogens. They were ranked by their free energy in ωB97M-V, the main method, less 8 kJ/mol for each bound water, which is our estimate of its gain from outer waters. The lowest was given outer waters, as were any close second and any likely form with one or two more bound waters, which may last only among outer ones. The lowest of those was then taken, by that method and the potential's vibrations, or by DFT's own where those were in doubt. It's used in every method. The model with no outer waters uses the form from which that cluster was begun, which needn't be its own lowest. Except under its clusters, a species is described below as it is with no outer waters.", "outer_waters": "The learned potential searched about 250 arrangements of the outer waters on that form, and B3LYP-D4 relaxed the whole of the likeliest cluster in which the solute keeps its protons and ligands. Its vibrations are from one-sided differences of DFT's forces, less the potential's estimate of their anharmonic error. A solute X has the chemical potential of X(H₂O)₁₂, less that of (H₂O)₁₂ at a twelfth of the liquid's concentration. One minimum so stands for the liquid's many arrangements. Bound waters may come off as it relaxes, which leaves more than 12 outer ones, and those further ones are subtracted at water's own chemical potential. The solute's conformation isn't searched again among the waters, so it may keep an inner hydrogen bond that they would really open. A free ligand, or an ion with only water's ligands, usually has the mean of two or three independent searches. Any CCSD(T) value with outer waters is ωB97M-V's, plus what CCSD(T) changes in the reaction without them, in which each proton is for this counted as H₃O⁺ less H₂O. There is none if a species has another form among the waters.", "free_energies": "All methods share the terms for nuclear motion: a rigid rotor with B3LYP-D4's unscaled harmonic vibrations, from differences of its forces, with Grimme's free-rotor entropy for modes under about 100 cm⁻¹. Small imaginary wavenumbers, which waters' nearly free turns often give, count as real. The terms include the spin's multiplicity and the symmetry number, which for a complex and its clusters is that of its donors on the nearest ideal polyhedron, halved if it's chiral and its ligand isn't. A linear complex has the whole molecule's, if that is larger. Other forms, conformers and orbital degeneracy aren't counted. Solutes are at 1 mol/L, and water is the pure liquid.", "energies": "Final energies are single points by PySCF, in the def2-TZVPD basis with density fitting, in SMD's continuum of water at 25 °C, with SMD18's radii for Br and I and at least 2 Å for each metal. Elements past Kr have def2's scalar-relativistic core potentials, and there is no other relativity, no spin–orbit coupling and no counterpoise correction. The second continuum is C-PCM, with 1.2 times the van der Waals radii (1.32 Å for H, and at least 2.4 Å for metals) and no surface tensions. The values in a vacuum are on the same structures. There most ions with two or more negative charges don't bind their last electrons, which only the basis holds in. CCSD(T) is a composite estimate of its basis limit in a vacuum, with ωB97M-V's solvation energy added: Hartree–Fock in quadruple zeta, MP2's correlation extrapolated from triple and quadruple zeta (both by PySCF), and Psi4's DLPNO-CCSD(T) less its local MP2 in triple zeta, with its normal cut-offs, but for a tight one on pairs and looser ones on triples. The bases are jun-cc-pV(n+d)Z for H, B to F and Al to Cl, cc-pwCVnZ for the d block, and aug-cc-pwCVnZ less its highest diffuse shell for the heavier p block, with core potentials from Cu on. The d block's outer cores and the heavier p block's d shells are correlated, and other cores are frozen. On 14 small reactions of ours, the local approximation was 0.014 eV (0.6% of their mean size) from canonical CCSD(T) on average, and at most 0.04 eV (3%), and bound every complex a little too weakly.", "water": "With outer waters, a water molecule's chemical potential is the step from (H₂O)₁₂ to (H₂O)₁₃, by the means of about 16 searches of each. Without them, it's that of one molecule in the continuum, at 55.34 mol/L.", "properties": "Charges, spins and Wiberg's bond orders are of ωB97M-V's orbitals in SMD, in intrinsic atomic orbitals that are built on the free atoms' Hartree–Fock orbitals. The frontier levels are that calculation's too, where the lowest empty one is often a diffuse state, and the dipole is about the centre of mass.", "tests": "Of 464 species that were searched again with twice the starts, 13 came out over 14 kJ/mol lower with outer waters, which is 2.5 powers of ten in a constant, and 13 as much higher. The largest fall was 25 kJ/mol. Of 925 searches of outer waters on ions that had several, 1 ended over 25 kJ/mol above their middle one, or the lower of two. Such a stray is left out, but wouldn't be noticed in a complex with a ligand, which nearly always has only one. In 189 reactions with no outer waters, ωB97M-V/def2-QZVPPD was 2.9 kJ/mol from the main method on average (4.2% of their free energies' mean size). In 189 reactions with no outer waters, ωB97M-V by Psi4 was 0.9 kJ/mol from the main method on average (1.3% of their free energies' mean size).", "runs": "The runs below include those on rival forms, whose warnings needn't apply to the forms that are used."}, "results": [{"model": "with 12 outer waters", "equation": "[Au(NH₃)₃(H₂O)]³⁺ + NH₃ ⇌ [Au(NH₃)₄]³⁺ + H₂O", "known_error": "Against 553 binding constants that were measured, or follow from measured constants, ωB97M-V's values with 12 outer waters were 2.5 powers of ten off on average (50% of their mean size), with a mean error of +1.8. The other methods' average misses were: PBE0-D3(BJ) 3.3, r²SCAN-D4 2.9, CCSD(T) 2.5 (on 131). Between like-charged cases that differ only in the ion or the ligand, the 2741 changes were off by 67% of their measured mean size, and 92% of the 1754 of a power of ten or more had the right sign. Within one oxidation state, the 2708 changes were off by 67% of their measured mean size, and 92% of the 1736 of a power of ten or more had the right sign. The check of ωB97M-V, whose marks were 2 powers of ten, 50% and 85%, was missed. For the 270 with a ligand that we class, like this one, as binding by one donor, the mean error was +0.3, with a standard deviation of 1.9. For the 23 with this ligand, the mean error was +1.3, with a standard deviation of 1.1. Too few have this case's charges or this ion to give an error for those.", "scatter": "Independent searches of one solute's outer waters scatter by about 6 kJ/mol, which here is a standard deviation of about 1.5 in the value.", "log₁₀ K of binding": {"ωB97M-V": 9.7, "PBE0-D3(BJ)": 8.6, "r²SCAN-D4": 7.5, "CCSD(T)": 10.7}, "agreement": "The 4 methods agree in sign, and span 3.2, or 33% of ωB97M-V's value. They share the structures and the model of the water, whose errors aren't in that spread."}, {"model": "with no outer waters", "equation": "[Au(NH₃)₃(H₂O)]³⁺ + NH₃ ⇌ [Au(NH₃)₄]³⁺ + H₂O", "known_error": "Against 553 binding constants that were measured, or follow from measured constants, ωB97M-V's values with no outer waters were 9.3 powers of ten off on average (185% of their mean size), with a mean error of +9.3. The other methods' average misses were: PBE0-D3(BJ) 10.0, r²SCAN-D4 10.1, LC-ωPBE-D3(BJ) 10.4, CCSD(T) 9.1 (on 188). Between like-charged cases that differ only in the ion or the ligand, the 2741 changes were off by 121% of their measured mean size, and 93% of the 1754 of a power of ten or more had the right sign. Within one oxidation state, the 2708 changes were off by 120% of their measured mean size, and 93% of the 1736 of a power of ten or more had the right sign. The check of ωB97M-V, whose marks were 2 powers of ten, 50% and 85%, was missed. For the 270 with a ligand that we class, like this one, as binding by one donor, the mean error was +6.9, with a standard deviation of 5.1. For the 23 with this ligand, the mean error was +3.0, with a standard deviation of 1.5. Too few have this case's charges or this ion to give an error for those.", "log₁₀ K of binding": {"ωB97M-V": 16.0, "PBE0-D3(BJ)": 17.1, "r²SCAN-D4": 16.2, "LC-ωPBE-D3(BJ)": 17.2, "CCSD(T)": 17.0}, "agreement": "The 5 methods agree in sign, and span 1.2, or 7% of ωB97M-V's value. They share the structures and the model of the water, whose errors aren't in that spread.", "in_another_continuum": {"ωB97M-V in C-PCM": 18.5}}], "free_energy's_parts_kJ_per_mol": {"ωB97M-V energy in a vacuum": -138.4, "ωB97M-V SMD solvation": 30.4, "B3LYP-D4 nuclear motion, with spin and symmetry": 16.6, "total with no outer waters": -91.5, "ωB97M-V change to the model with outer waters": 35.8, "total with 12 outer waters": -55.6}, "species": [{"species": "[Au(NH₃)₃(H₂O)]³⁺", "spin": "singlet", "spins_tried": ["singlet"], "coordination_number": 4, "shape": "square planar", "opposite_each_other": ["H₂O and NH₃", "NH₃ and NH₃"], "bonds_to_the_centre": [{"donor": "NH₃", "B3LYP-D4_lengths_Å": [2.02, 2.048, 2.051], "ωB97M-V_bond_orders": [0.53, 0.44, 0.44]}, {"donor": "H₂O", "B3LYP-D4_lengths_Å": [2.055], "ωB97M-V_bond_orders": [0.31]}], "ωB97M-V_charges_e": {"Au": 1.45, "NH₃, on average": 0.43, "H₂O": 0.27}, "most_positive_proton": {"on": "O", "ωB97M-V_charge_e": 0.473, "B3LYP-D4_bond_length_Å": 0.979}, "ωB97M-V_levels_eV": {"highest filled": -13.596, "lowest empty": -1.971}, "ωB97M-V_dipole_D": 2.77, "ωB97M-V_SMD_solvation_energy_kJ_per_mol": -2001.7, "CCSD_T1_diagnostic": 0.0131, "B3LYP-D4_zero_point_energy_kJ_per_mol": 382.4, "symmetry_number": 2, "searched": {"relaxations by the learned potential": 352, "constitutions ranked by DFT": 5, "forms that DFT began to relax": 5}, "its_clusters_with_outer_waters": [{"hydrogen_bonds_given_to_the_outer_waters": 10, "hydrogen_bonds_taken_from_them": 0, "ωB97M-V_charge_on_them_e": 0.66, "B3LYP-D4_bonds_to_the_centre_Å": {"NH₃": [2.028, 2.049, 2.05], "H₂O": [2.031]}, "ωB97M-V_chemical_potential_less_that_with_no_outer_waters_kJ_per_mol": -63.5}]}, {"species": "NH₃", "spin": "singlet", "most_positive_proton": {"on": "N", "ωB97M-V_charge_e": 0.304, "B3LYP-D4_bond_length_Å": 1.023}, "ωB97M-V_most_negative_donor's_charge_e": -0.91, "ωB97M-V_levels_eV": {"highest filled": -10.225, "lowest empty": 1.528}, "ωB97M-V_dipole_D": 2.06, "ωB97M-V_SMD_solvation_energy_kJ_per_mol": -13.8, "CCSD_T1_diagnostic": 0.0081, "B3LYP-D4_zero_point_energy_kJ_per_mol": 88.7, "symmetry_number": 3, "searched": {"relaxations by the learned potential": 88, "constitutions ranked by DFT": 1, "forms that DFT began to relax": 1}, "its_clusters_with_outer_waters": [{"hydrogen_bonds_given_to_the_outer_waters": 0, "hydrogen_bonds_taken_from_them": 1, "ωB97M-V_charge_on_them_e": -0.11, "ωB97M-V_chemical_potential_less_that_with_no_outer_waters_kJ_per_mol": 13.4}, {"hydrogen_bonds_given_to_the_outer_waters": 0, "hydrogen_bonds_taken_from_them": 1, "ωB97M-V_charge_on_them_e": -0.12, "ωB97M-V_chemical_potential_less_that_with_no_outer_waters_kJ_per_mol": 7.4}, {"hydrogen_bonds_given_to_the_outer_waters": 1, "hydrogen_bonds_taken_from_them": 1, "ωB97M-V_charge_on_them_e": -0.1, "ωB97M-V_chemical_potential_less_that_with_no_outer_waters_kJ_per_mol": 12.0}]}, {"species": "[Au(NH₃)₄]³⁺", "spin": "singlet", "spins_tried": ["singlet"], "coordination_number": 4, "shape": "square planar", "bonds_to_the_centre": [{"donor": "NH₃", "B3LYP-D4_lengths_Å": [2.054, 2.054, 2.055, 2.055], "ωB97M-V_bond_orders": [0.43, 0.43, 0.43, 0.43]}], "ωB97M-V_charges_e": {"Au": 1.4, "NH₃, on average": 0.4}, "most_positive_proton": {"on": "N", "ωB97M-V_charge_e": 0.383, "B3LYP-D4_bond_length_Å": 1.029}, "ωB97M-V_levels_eV": {"highest filled": -13.469, "lowest empty": -1.561}, "ωB97M-V_dipole_D": 0.03, "ωB97M-V_SMD_solvation_energy_kJ_per_mol": -1954.3, "CCSD_T1_diagnostic": 0.0126, "B3LYP-D4_zero_point_energy_kJ_per_mol": 418.5, "B3LYP-D4_symmetric_stretch_of_the_bonds_to_the_centre_cm⁻¹": 542, "symmetry_number": 8, "searched": {"relaxations by the learned potential": 440, "constitutions ranked by DFT": 6, "forms that DFT began to relax": 10}, "B3LYP-D4_harmonic_wavenumbers_cm⁻¹": "88i 52i 75 82 168 203 244 255 262 517 526 529 542 794 800 838 850 859 877 895 907 1323 1336 1344 1352 1552 1557 1560 1562 1566 1568 1571 1579 3404 3405 3408 3414 3506 3508 3508 3510 3516 3517 3518 3521", "B3LYP-D4_atoms_Å": "Au 0.000 0.000 0.000; N -0.831 -1.571 -1.031; H -0.136 -2.270 -1.322; H -1.530 -2.052 -0.450; H -1.301 -1.223 -1.878; N 0.830 1.572 1.029; H 1.219 2.256 0.366; H 1.593 1.246 1.638; H 0.149 2.062 1.624; N 1.878 -0.686 -0.470; H 1.962 -0.835 -1.485; H 2.052 -1.583 0.002; H 2.622 -0.035 -0.190; N -1.878 0.689 0.468; H -2.050 0.582 1.477; H -1.964 1.686 0.231; H -2.623 0.187 -0.032", "its_clusters_with_outer_waters": [{"hydrogen_bonds_given_to_the_outer_waters": 12, "hydrogen_bonds_taken_from_them": 0, "ωB97M-V_charge_on_them_e": 0.53, "B3LYP-D4_bonds_to_the_centre_Å": {"NH₃": [2.05, 2.051, 2.055, 2.057]}, "ωB97M-V_chemical_potential_less_that_with_no_outer_waters_kJ_per_mol": -25.7}], "the_first_cluster's_B3LYP-D4_atoms_Å": "Au 0.000 0.000 0.000; N -0.758 -1.528 -1.139; H -0.072 -2.273 -1.341; H -1.537 -1.968 -0.617; H -1.142 -1.163 -2.029; N 0.685 1.523 1.197; H 0.283 2.417 0.858; H 1.717 1.584 1.218; H 0.321 1.343 2.145; N 1.882 -0.794 -0.174; H 2.085 -1.073 -1.154; H 1.903 -1.644 0.418; H 2.606 -0.132 0.150; N -1.871 0.818 0.250; H -2.097 0.735 1.253; H -1.813 1.827 0.025; H -2.627 0.374 -0.308; O -1.018 3.579 0.108; H -0.813 4.112 -0.674; H -1.448 4.195 0.750; O -3.942 -0.484 -1.252; H -3.502 -0.521 -2.129; H -4.848 -0.120 -1.394; O 2.356 -1.961 -2.791; H 1.913 -2.754 -2.414; H 1.750 -1.637 -3.474; O 1.041 -3.877 -1.297; H 1.110 -3.788 -0.316; H 0.608 -4.727 -1.467; O -1.185 -2.253 2.370; H -1.895 -2.326 1.687; H -1.471 -2.832 3.094; O -3.092 -2.451 0.392; H -3.560 -1.789 -0.179; H -3.461 -3.317 0.163; O -2.236 -0.557 -3.458; H -2.373 -1.165 -4.202; H -2.051 0.303 -3.867; O 1.209 -3.178 1.340; H 0.351 -2.888 1.738; H 1.654 -3.706 2.018; O 3.570 1.315 0.934; H 4.050 1.940 0.368; H 4.162 1.147 1.685; O -1.276 0.425 3.140; H -1.696 0.523 4.007; H -1.243 -0.545 2.970; O -6.489 0.499 -1.638; H -6.615 1.409 -1.324; H -7.165 -0.016 -1.169; O -2.227 5.236 1.941; H -1.769 5.236 2.797; H -3.133 4.960 2.152"}], "run_times": ["a search by a learned potential (OrbMol-v2, with a cheap continuum), with single points by B3LYP-D4 in C-PCM water in PySCF, 3 runs (3 to 19 atoms): 18 to 113 s each on 8 vCPUs (AMD EPYC, Intel Xeon).", "relaxation of the likeliest forms by B3LYP-D4 in C-PCM water, in PySCF, 3 runs (3 to 16 atoms): 17 to 268 s each on 4 vCPUs (AMD EPYC).", "a search by a learned potential (OrbMol-v2, with a cheap continuum), with single points and forces by B3LYP-D4 in C-PCM water in PySCF (19 atoms): 160 s on 8 vCPUs (AMD EPYC).", "vibrations by B3LYP-D4 in C-PCM water, in PySCF, 2 runs (3 to 4 atoms): 5 to 7 s each on 4 vCPUs (AMD EPYC).", "def2-TZVPD single points in PySCF, in four functionals in SMD water, and in ωB97M-V also in C-PCM and a vacuum, 9 runs (3 to 17 atoms): 11 to 290 s each on 4 vCPUs (AMD EPYC).", "vibrations by B3LYP-D4 in C-PCM water, in PySCF, 2 runs (16 to 17 atoms): 122 to 234 s each on 16 vCPUs (AMD EPYC).", "a search of outer waters by a learned potential (OrbMol-v2, with a cheap continuum), 5 runs (40 to 53 atoms): 514 to 901 s each on 32 vCPUs (AMD EPYC, Intel Xeon).", "relaxation with outer waters by B3LYP-D4 in C-PCM water, in PySCF, 5 runs (40 to 53 atoms): 252 to 1,092 s each on 16 vCPUs (AMD EPYC).", "vibrations with outer waters by B3LYP-D4 in C-PCM water, in PySCF, 7 runs (40 to 53 atoms): 763 to 1,937 s each on 32 vCPUs (AMD EPYC).", "def2-TZVPD single points in PySCF, in three functionals in SMD water, 2 runs (52 to 53 atoms): 818 to 874 s each on 16 vCPUs (AMD EPYC).", "def2-TZVPD single points in PySCF, in three functionals in SMD water, 3 runs (40 atoms): 663 to 699 s each on 8 vCPUs (AMD EPYC).", "a search by a learned potential (OrbMol-v2, with a cheap continuum), with single points by B3LYP-D4 in C-PCM water in PySCF (20 atoms): 136 s on 16 vCPUs (AMD EPYC).", "relaxation of the likeliest forms by B3LYP-D4 in C-PCM water, in PySCF, 3 runs (17 to 20 atoms): 54 to 236 s each on 8 vCPUs (AMD EPYC, Intel Xeon).", "a search by a learned potential (OrbMol-v2, with a cheap continuum), with single points and forces by B3LYP-D4 in C-PCM water in PySCF (20 atoms): 212 s on 16 vCPUs (AMD EPYC)."]}